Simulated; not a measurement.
{"stack_from_the_bottom_up": "NiAl(110) | Al3Sc(111)", "subject": "The electrical resistance and the adhesion of a clean, sharp join of two conductors, as at the floor of a via in a chip's wiring.", "series": ["Sharp joins with NiAl(110) (what changes is the other conductor, and with it the match of the lattices)", "Sharp joins with Al3Sc(111) (what changes is the other conductor, and with it the match of the lattices)"], "method": {"structure": "Plane-wave PAW r²SCAN in our DFT code, at 0 K, with a smooth cutoff centred on 480 eV and no spin–orbit coupling. The slab has 180 atoms and 116 Å², with vacuum beyond it and a dipole correction. Its crystals share one plane lattice, at which each bulk was relaxed along the normal. Each lead's outer planes keep that bulk's spacing, and the upper ones move as one block. The rest was relaxed with 8 k-points in the plane and 0.2 eV of Gaussian smearing, without spin.", "search": "The learned potentials PET-MAD-XS and PET-MAD proposed forms, in 360 relaxations and short anneals. Those varied each crystal's translation and twin, and the number of each lead's atoms at its face (by whole formula units), which come from or go to its bulk. 2 of 2 independent searches ended within 0.01 J/m² of PET-MAD's lowest. r²SCAN relaxed 7 forms, and the lowest that kept both leads' crystals whole is given. The faces, their terminations and orientation, and the repeat were chosen, and not searched. The interfaces were kept sharp, so mixing and reaction weren't tried.", "resistance": "Landauer transmission at zero bias between two semi-infinite perfect crystals, from plane-wave PAW DFT in our DFT code, in r²SCAN, PBEsol and LAK (the meta-GGA of Lebeda, Aschebrock and Kümmel), all on one structure. The junction's potential comes from a slab of 344 atoms, with about 15 Å or more of each crystal, k-points that span 38 Å or more, a Gaussian smearing of 0.1 eV and no search for lower electronic states. Each crystal's potential comes from a bulk run of its own. The plane waves fade out smoothly around 480 eV in r²SCAN, 360 eV in PBEsol and 570 eV in LAK. The conductance per area, G, is averaged over the electrons' energies at 300 K, with the atoms at rest, and is summed over 50 inequivalent k-points in r²SCAN, on a fixed mesh of 16×6. With G₁ and G₂ the perfect crystals' ballistic conductances, the specific resistance is 1/G − (1/G₁ + 1/G₂)/2, a formula that takes the arriving electrons' directions to be randomised. 1 fΩ m² is 10⁻¹⁵ Ω m².", "adhesion": "The work of adhesion parts two materials. A bare lead is left with a perfect, pure face, for which any atoms come from or go to its bulk. Each half keeps the stack's plane lattice, and was shaken and relaxed by r²SCAN, with no search for reconstructions. The energies are single points with 16 k-points and 0.15 eV of smearing, extrapolated to none, each with a search for lower electronic states, which tries other magnetic orders in r²SCAN only. PBEsol and RPBE use r²SCAN's structures, scaled evenly to their own mean volume of the two leads."}, "checks_and_errors": {"resistance": "This method missed its lab check. On sharp joins of 27 pairs of elemental metals, the main method differed from the resistances measured in cold, mostly sputtered multilayers by a factor of 1.8 on average, with 16 too high, and several off by over threefold. A magnet counted by a quarter of the sum of its two spins' resistances. Without the 4 pairs that mix most in those samples the mean factor was 1.6. Where two pairs' measurements differ by over 75%, it ordered them rightly 83% of the time. Through a layer of h-BN it was many orders of magnitude under the one measurement, whose transferred sheet may not have been in clean contact. We found no usable measurement for a conducting liner, a residue or a compound's join. As a second code, SIESTA with TBtrans repeated 88 of our smaller junctions in PBEsol, on the same structures and by the same formula. Of those, 53 had a liner or residue, and 81 were drawn at random. It gave no result on 2 more. It hadn't finished 2 more. Our DFT code's whole resistance differed from SIESTA's by a median 1.9%, and by at most 17%.", "adhesion": "Works of adhesion missed our lab check, on 12 similar pairs, nearly all with Cu. Clean cells at 0 K differed from the measurements, most of which were made hot, by 99% of their size on average (10 too high).", "our_tests_of_these_stacks": "In 12 stacks, longer leads with refined k-points moved the resistance by under 4%, but by 9% through graphene. In eight, denser k-points moved the work by under 1%. Relaxing 4 Å more of each lead moved the work by up to 3%, and the resistance by up to 4% in six joins and by 5, 9 and 21% through three crystalline films. In 12 joins drawn at random, a search of twice the effort from another seed found a form over 0.01 J/m² lower once, by 0.02 J/m². Another orientation can change both values far more. ", "limits": "A real join is often rough, mixed or contaminated. A small repeat has no widely spaced misfit dislocations, and fixes the crystals' orientation and strain."}, "layers_in_r²SCAN": {"lower NiAl": {"crystal": "CsCl type", "surface_cells": 10, "principal_strains_in_the_plane_percent": [0.5, -0.6], "strain_along_the_normal_percent": -0.1}, "upper Al3Sc": {"crystal": "L12", "surface_cells": 4, "principal_strains_in_the_plane_percent": [0.6, -0.4], "strain_along_the_normal_percent": 0.0, "least_angle_between_its_closest_rows_and_those_of_the_crystal_below_deg": 6}, "atoms_added_to_the_lower_and_the_upper_lead's_perfect_face": [0, 0]}, "resistance": {"by_method": {"r²SCAN": {"specific_resistance_fOhm_m2": 1.87, "conductance_per_fOhm_m2": 0.305, "perfect_crystal's_ballistic_conductance_per_fOhm_m2": {"lower NiAl": 1.03, "upper Al3Sc": 0.542}, "percent_of_channels_reflected": {"lower NiAl": 70.3, "upper Al3Sc": 43.7}, "percent_that_must_reflect_for_want_of_a_channel_at_the_same_wavevector_of_this_cell": {"lower NiAl": 47.0, "upper Al3Sc": 0.0}, "change_in_the_resistance_on_every_other_k_point_percent": 0.4}, "PBEsol": {"specific_resistance_fOhm_m2": 1.84, "conductance_per_fOhm_m2": 0.309, "perfect_crystal's_ballistic_conductance_per_fOhm_m2": {"lower NiAl": 1.03, "upper Al3Sc": 0.545}, "percent_of_channels_reflected": {"lower NiAl": 70.1, "upper Al3Sc": 43.3}, "percent_that_must_reflect_for_want_of_a_channel_at_the_same_wavevector_of_this_cell": {"lower NiAl": 47.0, "upper Al3Sc": 0.0}, "change_in_the_resistance_on_every_other_k_point_percent": -0.3}, "LAK": {"specific_resistance_fOhm_m2": 1.91, "conductance_per_fOhm_m2": 0.3014, "perfect_crystal's_ballistic_conductance_per_fOhm_m2": {"lower NiAl": 1.02, "upper Al3Sc": 0.541}, "percent_of_channels_reflected": {"lower NiAl": 70.6, "upper Al3Sc": 44.3}, "percent_that_must_reflect_for_want_of_a_channel_at_the_same_wavevector_of_this_cell": {"lower NiAl": 47.0, "upper Al3Sc": 0.0}, "change_in_the_resistance_on_every_other_k_point_percent": 0.6}}, "range_across_methods_as_percent_of_their_mean": 3.8, "what_it_adds_to_a_via_of_10_by_10_nm_in_r²SCAN_ohm": 18.7, "specific_resistance_if_the_join_scattered_every_electron_at_random_from_r²SCAN's_leads_fOhm_m2": 1.41}, "adhesion": {"lower NiAl | upper Al3Sc": {"work_of_adhesion_J_m2": {"r²SCAN": 2.4, "PBEsol": 2.53, "RPBE": 1.96}, "work_functions_of_the_parted_faces_in_r²SCAN_eV": {"lower half": 4.85, "upper half": 4.31}}}, "other_low_forms": [{"r²SCAN_energy_over_the_given_form_J_m2": 0.039, "r²SCAN_specific_resistance_fOhm_m2": 1.69}], "with_copper_for_comparison": {"Cu(111) | NiAl(110)": {"specific_resistance_fOhm_m2": {"r²SCAN": 0.364, "PBEsol": 0.358, "LAK": 0.374}, "work_of_adhesion_J_m2": {"r²SCAN": 2.78, "PBEsol": 2.93, "RPBE": 2.12}}, "Cu(111) | Al3Sc(111)": {"specific_resistance_fOhm_m2": {"r²SCAN": 1.59, "PBEsol": 1.6, "LAK": 1.6}, "work_of_adhesion_J_m2": {"r²SCAN": 2.57, "PBEsol": 2.73, "RPBE": 1.98}}}, "bonds_and_charges_in_r²SCAN": {"lower NiAl | upper Al3Sc": {"spacing_of_the_two_first_layers_A": 2.27, "their_ranges_of_heights_A": [0.93, 0.34], "pairs_of_the_two_materials": {"Al-Al": {"shortest_A": 2.6, "within_2.9_A": {"per_nm2": 10.4, "mean_A": 2.73}}, "Al-Sc": {"shortest_A": 2.89, "within_3.19_A": {"per_nm2": 5.2, "mean_A": 2.91}}, "Ni-Al": {"shortest_A": 2.35, "within_3.01_A": {"per_nm2": 17.3, "mean_A": 2.6}}, "Ni-Sc": {"shortest_A": 2.56, "within_3.3_A": {"per_nm2": 4.3, "mean_A": 2.82}}}, "atoms_at_the_interface": {"lower NiAl": {"Al": {"atoms": 10}, "Ni": {"atoms": 10}}, "upper Al3Sc": {"Sc": {"atoms": 4}, "Al": {"atoms": 12}}}}, "the leads' deeper relaxed planes": {"lower NiAl": {"Al": {"atoms": 20}, "Ni": {"atoms": 20}}, "upper Al3Sc": {"Sc": {"atoms": 8}, "Al": {"atoms": 24}}}}, "structure": {"about": "The relaxed slab. Its first 40 atoms and its next 32 are perfect crystal, which the lower and the upper lead continue.", "cell_A": [[5.7534, 0.0, 0.0], [0.0, 20.135, 0.0], [0.0, 0.0, 33.0]], "atoms_A": [["Al", 1.438, 14.095, 8.523], ["Al", 1.438, 18.122, 8.523], ["Al", 1.438, 2.014, 8.523], ["Al", 1.438, 6.041, 8.523], ["Al", 1.438, 10.068, 8.523], ["Al", 4.315, 14.095, 8.523], ["Al", 4.315, 18.122, 8.523], ["Al", 4.315, 2.014, 8.523], ["Al", 4.315, 6.041, 8.523], ["Al", 4.315, 10.068, 8.523], ["Ni", 0.0, 12.081, 8.523], ["Ni", 0.0, 16.108, 8.523], ["Ni", 0.0, 0.0, 8.523], ["Ni", 0.0, 4.027, 8.523], ["Ni", 0.0, 8.054, 8.523], ["Ni", 2.877, 12.081, 8.523], ["Ni", 2.877, 16.108, 8.523], ["Ni", 2.877, 0.0, 8.523], ["Ni", 2.877, 4.027, 8.523], ["Ni", 2.877, 8.054, 8.523], ["Al", 1.438, 12.081, 6.5], ["Al", 1.438, 16.108, 6.5], ["Al", 1.438, 0.0, 6.5], ["Al", 1.438, 4.027, 6.5], ["Al", 1.438, 8.054, 6.5], ["Al", 4.315, 12.081, 6.5], ["Al", 4.315, 16.108, 6.5], ["Al", 4.315, 0.0, 6.5], ["Al", 4.315, 4.027, 6.5], ["Al", 4.315, 8.054, 6.5], ["Ni", 0.0, 10.068, 6.5], ["Ni", 0.0, 14.095, 6.5], ["Ni", 0.0, 18.122, 6.5], ["Ni", 0.0, 2.014, 6.5], ["Ni", 0.0, 6.041, 6.5], ["Ni", 2.877, 10.068, 6.5], ["Ni", 2.877, 14.095, 6.5], ["Ni", 2.877, 18.122, 6.5], ["Ni", 2.877, 2.014, 6.5], ["Ni", 2.877, 6.041, 6.5], ["Sc", -0.001, 1.893, 24.03], ["Sc", 2.875, 6.927, 24.03], ["Sc", -0.001, 11.961, 24.03], ["Sc", 2.875, 16.995, 24.03], ["Al", 4.314, 4.41, 24.03], ["Al", 1.437, 9.444, 24.03], ["Al", 4.314, 14.478, 24.03], ["Al", 1.437, 19.512, 24.03], ["Al", 1.437, 4.41, 24.03], ["Al", 4.314, 9.444, 24.03], ["Al", 1.437, 14.478, 24.03], ["Al", 4.314, 19.512, 24.03], ["Al", 2.875, 1.893, 24.03], ["Al", -0.001, 6.927, 24.03], ["Al", 2.875, 11.961, 24.03], ["Al", -0.001, 16.995, 24.03], ["Sc", 2.875, 3.571, 26.389], ["Sc", -0.001, 8.605, 26.389], ["Sc", 2.875, 13.638, 26.389], ["Sc", -0.001, 18.672, 26.389], ["Al", 1.437, 6.088, 26.389], ["Al", 4.314, 11.122, 26.389], ["Al", 1.437, 16.155, 26.389], ["Al", 4.314, 1.054, 26.389], ["Al", 4.314, 6.088, 26.389], ["Al", 1.437, 11.122, 26.389], ["Al", 4.314, 16.155, 26.389], ["Al", 1.437, 1.054, 26.389], ["Al", -0.001, 3.571, 26.389], ["Al", 2.875, 8.605, 26.389], ["Al", -0.001, 13.638, 26.389], ["Al", 2.875, 18.672, 26.389], ["Al", 1.401, 0.127, 14.479], ["Al", 1.411, 3.885, 14.441], ["Al", 1.421, 7.961, 14.616], ["Al", 1.465, 12.116, 14.57], ["Al", 1.408, 16.204, 14.594], ["Al", 4.351, 0.127, 14.48], ["Al", 4.341, 3.886, 14.442], ["Al", 4.335, 7.961, 14.616], ["Al", 4.292, 12.116, 14.57], ["Al", 4.348, 16.203, 14.593], ["Ni", -0.001, 18.282, 15.078], ["Ni", -0.002, 2.009, 14.15], ["Ni", 0.001, 5.82, 15.063], ["Ni", 0.002, 10.09, 14.712], ["Ni", 0.002, 14.072, 14.663], ["Ni", 2.877, 18.302, 14.759], ["Ni", 2.876, 2.007, 14.364], ["Ni", 2.875, 5.838, 14.685], ["Ni", 2.879, 10.048, 15.0], ["Ni", 2.878, 14.251, 14.646], ["Al", 1.409, 18.139, 12.65], ["Al", 1.482, 2.006, 12.373], ["Al", 1.405, 6.03, 12.642], ["Al", 1.472, 10.059, 12.664], ["Al", 1.447, 14.11, 12.591], ["Al", 4.344, 18.138, 12.65], ["Al", 4.27, 2.007, 12.373], ["Al", 4.348, 6.03, 12.642], ["Al", 4.283, 10.059, 12.664], ["Al", 4.309, 14.11, 12.591], ["Ni", 0.001, 16.082, 12.584], ["Ni", -0.001, 0.006, 12.441], ["Ni", 0.0, 4.018, 12.441], ["Ni", 0.001, 8.106, 12.609], ["Ni", 0.001, 12.066, 12.604], ["Ni", 2.877, 16.157, 12.589], ["Ni", 2.877, 20.094, 12.56], ["Ni", 2.876, 4.055, 12.514], ["Ni", 2.877, 8.001, 12.599], ["Ni", 2.878, 12.1, 12.554], ["Al", 1.438, 16.11, 10.558], ["Al", 1.457, 20.111, 10.504], ["Al", 1.447, 4.051, 10.496], ["Al", 1.436, 8.06, 10.571], ["Al", 1.434, 12.079, 10.558], ["Al", 4.316, 16.111, 10.559], ["Al", 4.297, 20.111, 10.504], ["Al", 4.306, 4.051, 10.496], ["Al", 4.318, 8.061, 10.571], ["Al", 4.321, 12.079, 10.558], ["Ni", 0.0, 14.102, 10.549], ["Ni", 0.001, 18.131, 10.576], ["Ni", 0.0, 2.008, 10.453], ["Ni", 0.0, 6.037, 10.578], ["Ni", 0.0, 10.072, 10.58], ["Ni", 2.877, 14.089, 10.531], ["Ni", 2.877, 18.101, 10.593], ["Ni", 2.877, 2.026, 10.433], ["Ni", 2.877, 6.058, 10.574], ["Ni", 2.877, 10.073, 10.57], ["Sc", 2.88, 16.845, 17.013], ["Sc", 0.005, 1.956, 16.714], ["Sc", 2.883, 7.089, 17.015], ["Sc", 0.004, 11.951, 17.055], ["Al", 1.461, 19.353, 16.924], ["Al", 4.333, 4.643, 16.932], ["Al", 1.385, 9.52, 16.865], ["Al", 4.32, 14.359, 16.717], ["Al", 4.298, 19.356, 16.925], ["Al", 1.431, 4.645, 16.93], ["Al", 4.375, 9.522, 16.864], ["Al", 1.438, 14.359, 16.716], ["Al", 0.004, 16.796, 16.998], ["Al", 2.882, 1.879, 16.763], ["Al", 0.005, 7.103, 17.033], ["Al", 2.879, 11.902, 16.926], ["Sc", 0.002, 18.623, 19.32], ["Sc", 2.88, 3.585, 19.218], ["Sc", 0.001, 8.676, 19.328], ["Sc", 2.877, 13.634, 19.245], ["Al", 4.327, 1.044, 19.163], ["Al", 1.436, 6.145, 19.316], ["Al", 4.31, 11.144, 19.333], ["Al", 1.446, 16.114, 19.324], ["Al", 1.431, 1.043, 19.163], ["Al", 4.322, 6.145, 19.318], ["Al", 1.444, 11.145, 19.335], ["Al", 4.31, 16.115, 19.325], ["Al", 2.878, 18.646, 19.275], ["Al", 0.003, 3.586, 19.221], ["Al", 2.878, 8.647, 19.348], ["Al", 0.0, 13.639, 19.296], ["Sc", 2.877, 0.218, 21.583], ["Sc", 0.0, 5.245, 21.636], ["Sc", 2.876, 10.293, 21.66], ["Sc", 0.0, 15.315, 21.64], ["Al", 1.438, 2.728, 21.619], ["Al", 4.314, 7.773, 21.681], ["Al", 1.439, 12.807, 21.666], ["Al", 4.313, 17.831, 21.67], ["Al", 4.318, 2.727, 21.618], ["Al", 1.441, 7.773, 21.68], ["Al", 4.316, 12.807, 21.665], ["Al", 1.442, 17.83, 21.67], ["Al", 0.0, 0.232, 21.63], ["Al", 2.877, 5.244, 21.648], ["Al", 0.0, 10.301, 21.687], ["Al", 2.877, 15.304, 21.676]]}, "run_times": ["r²SCAN relaxation of a bulk crystal, in our DFT code (2 atoms): 6 s on 8 vCPUs (AMD EPYC).", "r²SCAN relaxation of a bulk crystal, in our DFT code (4 atoms): 9 s on 16 vCPUs (Intel Xeon).", "r²SCAN relaxation of the bulk crystals on their common plane lattice, in our DFT code (4 atoms): 114 s on 16 vCPUs (AMD EPYC).", "search for the stack's forms with the learned potentials PET-MAD-XS and PET-MAD, 2 runs (180 atoms): 826 to 3,830 s each on 16 vCPUs (AMD EPYC).", "r²SCAN relaxation of the stack, in our DFT code, 7 runs (176 to 180 atoms): 20 to 60 s each on one H100.", "r²SCAN single point of a strained bulk crystal, in our DFT code (2 atoms): 30 s on 16 vCPUs (AMD EPYC).", "r²SCAN single point, in our DFT code, 2 runs (180 atoms): 59 to 60 s each on one H100.", "r²SCAN relaxation of one of the parted halves, in our DFT code, 2 runs (80 to 100 atoms): 51 to 303 s each on 16 vCPUs (AMD EPYC, Intel Xeon).", "r²SCAN single point, in our DFT code, 2 runs (80 to 100 atoms): 549 to 1,056 s each on 16 vCPUs (AMD EPYC).", "PBEsol relaxation of a bulk crystal, in our DFT code (2 atoms): 8 s on 8 vCPUs (AMD EPYC).", "PBEsol relaxation of a bulk crystal, in our DFT code (4 atoms): 8 s on 16 vCPUs (AMD EPYC).", "PBEsol single point, in our DFT code, 2 runs (80 to 100 atoms): 369 to 653 s each on 16 vCPUs (Intel Xeon, Intel Xeon 6975P-C).", "RPBE relaxation of a bulk crystal, in our DFT code (2 atoms): 11 s on 8 vCPUs (AMD EPYC).", "RPBE relaxation of a bulk crystal, in our DFT code (4 atoms): 17 s on 16 vCPUs (Intel Xeon).", "RPBE single point, in our DFT code, 2 runs (80 to 100 atoms): 457 to 646 s each on 16 vCPUs (AMD EPYC, Intel Xeon).", "PBEsol single point, in our DFT code (180 atoms): 35 s on one H100.", "RPBE single point, in our DFT code (180 atoms): 37 s on one H100.", "r²SCAN transmission in our DFT code, 2 runs (344 atoms): 172 to 194 s each on one H100.", "PBEsol transmission in our DFT code (344 atoms): 141 s on one H100.", "LAK transmission in our DFT code (344 atoms): 318 s on one H100."]}